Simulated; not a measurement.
{"formula": "La12Co6Ga", "space_group": "Im-3", "property": "orbital make-up of the electronic states", "method": {"name": "r²SCAN, with Löwdin's projections of the states", "program": "our DFT code", "known_error": "In our tests on 61 crystals, our DFT code and VASP agreed within 0.05 eV on a centre and 1 point on a share nine times in ten, but another choice of orbitals often changes a share by 10 to 60% of itself, and typically moves a centre by 0.1 eV, or by 0.3 for an early metal's d and 0.7 for a metal's p."}, "notes": ["Our DFT code projects the states on free atoms' orbitals, made orthogonal by Löwdin's method, and our own script averages over energy, so counts and shares are approximate.", "A shell's centre is the mean energy of the middle 80% of its filled states, over all its element's atoms, and its marks are the means around their 10% and 90% points. Its count includes its share of the bonds, so a formally empty shell has one too.", "Energies are from the Fermi level, and states are counted down to −12 eV, or −17 for La 5d, Ga 4s and Ga 4p. A shell may have gaps between its marks, so its centre is a mean and needn't be a level. Weight in a distant band can pull a mark far out, and the centre too.", "Densities of states are of both spins, and are converged to about 5%, except beside narrow peaks and in dips. Those at the Fermi level are averaged over about 0.1 eV, so beside a steep edge they take in its tail.", "The rest of the states lies in shells that aren't named, such as most elements' outer s, or in no orbital, as between the atoms. Most metals' empty p shells aren't projected on, so their neighbours' counts and shares take in part of that weight.", "The d shell of La is wide enough to take in part of the neighbours' states, so its weight in the filled states and at the Fermi level can be too high.", "The f shell of La is empty in the free atom, so its count is mixed in from other states, and its weight in the filled states and at the Fermi level depends much on the projection.", "The remaining notes are on the crystal's structure and ground state.", "r²SCAN puts the magnetic metals Cr, Fe and Co too low in energy beside many of their compounds, so one that has been made can seem unstable, most of all where that element is among its competing phases.", "r²SCAN can give a metal moments that are too large, or that the real one lacks, and can choose the wrong order."], "caution": "The crystal's structure or ground state is in some doubt; see the notes after the results.", "structure": {"cell": {"a": 10.136}, "sites": [["La", "24g", 0, 0.19, 0.3077], ["Co", "12e", 0.1118, 0, 0.5], ["Ga", "2a", 0, 0, 0]], "relaxed_in": "r²SCAN", "starting_structure": "a calculated one from the Alexandria database"}, "values": {"filled_shells": {"La 5d": {"electrons_per_atom": 2.3, "centre_eV": -1.48, "lower_mark_eV": -3.0, "upper_mark_eV": -0.3}, "La 4f": {"electrons_per_atom": 0.2, "centre_eV": -1.15, "lower_mark_eV": -2.5, "upper_mark_eV": -0.2}, "Co 3d": {"electrons_per_atom": 7.9, "centre_eV": -1.7, "lower_mark_eV": -2.8, "upper_mark_eV": -0.6}, "Ga 4s": {"electrons_per_atom": 1.4, "centre_eV": -5.68, "lower_mark_eV": -5.8, "upper_mark_eV": -4.0}, "Ga 4p": {"electrons_per_atom": 2.2, "centre_eV": -1.09, "lower_mark_eV": -2.2, "upper_mark_eV": -0.2}}, "states_at_the_fermi_level_per_eV_per_atom": 0.81, "mean_states_per_eV_per_atom_in_ranges_from_the_fermi_level": {"−1.5 to 0 eV": 1.43, "−0.3 to 0 eV": 0.94, "0 to 0.3 eV": 0.68, "0 to 1.5 eV": 1.28}, "shares_at_the_fermi_level_percent": {"La 5d": 48, "Co 3d": 27, "Ga 4p": 6, "La 4f": 6, "the rest": 14}, "states_at_the_fermi_level_per_eV_per_atom_of_its_element": {"La 5d": 0.61, "La 4f": 0.072, "Co 3d": 0.7, "Ga 4s": 0.015, "Ga 4p": 0.89}}, "ground_state": {"method": "r²SCAN", "program": "our DFT code", "energy_above_hull_meV_per_atom": 75, "magnetic_order": "ferrimagnetic", "kind_of_order_is_decided_in_this_method": false}, "notes_on_the_results": {"notes": ["Within 1.5 eV of the Fermi level the density of states, per eV and atom and averaged over about 0.1 eV, is highest (2.01) at −1.20 eV. It stays above half of that from −2.78 to −0.23 eV, which reaches beyond those 1.5 eV. Within 1.5 eV of the Fermi level it is lowest (0.64) at +0.15 eV.", "The remaining notes are on the crystal's structure and ground state.", "The magnetic order is undecided, since the lowest states are too close to rank with confidence.", "A non-collinear magnetic order, of which none was calculated, is likely to be lower."]}, "run_times": {"this_property": ["Our DFT code, r²SCAN single point with density of states (19 atoms, 5×5×5 k-mesh, 9×9×9 k-mesh for the density of states, spin-polarised): 3.6 min on 16 vCPUs (AMD EPYC)."]}}